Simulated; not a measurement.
{"material": "amorphous Si₅₀Al₃₆Ti₁₄ oxide", "nominal_atomic_percent": {"Al": 12.77, "O": 64.54, "Si": 17.73, "Ti": 4.96}, "how_its_cells_were_made": "The learned potential PET-MAD-S 1.6 cooled 6 melts of about 100 atoms (starting temperature 3900 to 4400 K) at 86 to 97 K/ps, with its pressure corrected to DFT's, to 45% of their starting temperature, and then to 300 K in a few ps. VASP, in r²SCAN+rVV10 without spin, then relaxed each glass's atoms and volume at 0 K. Springs kept the hot anions from pairing. So fast a quench leaves more disorder than a real glass has, and the composition may really crystallise or unmix.", "cell": "Number 1 of 6. One cell's values scatter about the glass's.", "atoms_in_the_cell": {"Al": 12, "O": 62, "Si": 17, "Ti": 5}, "structure": {"method": "A learned potential's quench, last relaxed in r²SCAN+rVV10 by our DFT code.", "cubic_cell_side_angstrom": 10.789, "positions_angstrom": {"Al": [[1.11, 9.03, 6.9], [9.22, 4.8, 7.65], [0.9, 3.79, 6.92], [5.12, 7.35, 8.08], [9.52, 7.27, 5.29], [0.89, 8.89, 4.31], [3.54, 0.17, 0.16], [3.89, 8.03, 0.4], [6.06, 1.54, 10.52], [8.11, 10.38, 8.07], [0.63, 0.51, 0.03], [4.34, 3.25, 1.28]], "O": [[4.61, 1.58, 0.84], [2.0, 5.48, 9.8], [8.54, 7.8, 3.97], [1.42, 8.02, 2.95], [9.87, 3.34, 6.81], [10.69, 6.18, 4.64], [7.54, 5.77, 2.65], [10.31, 3.83, 3.5], [5.1, 0.18, 9.79], [4.68, 9.26, 5.17], [9.11, 0.94, 7.75], [8.87, 6.45, 6.77], [0.53, 7.57, 10.66], [9.54, 4.6, 9.45], [5.17, 1.1, 5.27], [4.66, 7.07, 9.93], [10.12, 1.38, 5.25], [8.74, 7.77, 1.24], [8.33, 8.96, 7.1], [7.74, 1.41, 0.11], [9.4, 7.38, 9.11], [2.78, 9.08, 10.34], [5.48, 2.94, 7.01], [3.15, 6.78, 1.43], [8.93, 1.38, 2.55], [3.77, 0.73, 7.62], [1.34, 10.68, 7.35], [7.67, 1.98, 5.84], [5.8, 3.76, 2.06], [5.22, 5.15, 8.56], [7.58, 4.26, 7.75], [2.03, 0.18, 1.3], [10.69, 2.1, 0.05], [6.02, 2.95, 9.55], [4.24, 7.01, 6.61], [6.82, 7.17, 8.32], [9.86, 10.49, 0.85], [6.39, 0.4, 7.53], [7.38, 10.14, 1.44], [1.73, 2.51, 7.72], [0.25, 4.95, 0.63], [3.65, 7.05, 4.05], [1.43, 4.13, 5.32], [1.42, 7.98, 8.25], [8.33, 3.82, 1.19], [1.27, 1.96, 3.05], [1.75, 5.39, 2.98], [6.36, 8.01, 2.42], [2.25, 8.63, 5.56], [0.3, 9.86, 9.76], [4.13, 4.63, 0.16], [4.79, 9.06, 8.08], [0.3, 5.27, 7.75], [0.65, 10.42, 3.59], [6.57, 5.52, 0.21], [4.66, 9.45, 1.12], [2.59, 3.4, 1.45], [8.19, 9.64, 9.66], [5.74, 10.56, 3.22], [3.23, 0.2, 3.7], [10.61, 8.64, 5.71], [2.25, 0.84, 9.74]], "Si": [[2.49, 6.86, 2.95], [1.84, 0.47, 2.91], [6.15, 3.82, 8.21], [2.21, 1.03, 8.07], [7.03, 4.68, 1.57], [6.04, 9.53, 2.04], [4.65, 10.66, 4.37], [9.19, 1.89, 6.46], [8.29, 7.55, 7.89], [6.18, 1.66, 6.35], [1.34, 8.62, 9.72], [3.76, 7.94, 5.42], [0.62, 4.85, 4.14], [5.2, 5.52, 10.16], [4.94, 10.6, 8.22], [8.49, 0.53, 1.24], [7.88, 7.35, 2.58]], "Ti": [[9.8, 3.64, 0.19], [0.28, 5.91, 9.56], [10.31, 2.0, 3.57], [2.16, 4.97, 0.82], [9.42, 8.74, 10.62]]}}, "density": {"method": "The volume that VASP's r²SCAN+rVV10 gave after the learned potential's quench.", "known_error": "It was 4% from the measured density (root mean square) in 45 oxide glasses and dense films.", "g_per_cm3": 2.69}, "thermal_conductivity": {"method": "Calculated by the harmonic theory of Allen and Feldman, in r²SCAN+rVV10 without spin, by our plane-wave PAW DFT code. That relaxed the cell's atoms again at its volume, to 0.003 eV/Å, and found its force constants by perturbation theory, at 500 eV and Γ. They were interpolated to 4×4×4 wavevectors, with the long-ranged forces of the Born charges. A mode's diffusivity sums its couplings to the others by the heat flux, and we gave that sum's delta function a Gaussian's standard deviation of 1.5 meV, which is four spacings of the lower half of the modes. The modes have Bose–Einstein statistics, and the structure is frozen at every temperature. Anharmonicity, the long free paths of sound waves, any electrons' heat and a film's interfaces are left out.", "known_error": "It usually reads low, and it failed its check on films. For about 55 bulk oxide glasses at room temperature, it gave a median 0.8 of the measured value, and 0.65 to 1.1 for eight in ten. About a quarter of those were measured as diffusivities, which we multiplied by our own heat capacities. For 19 oxide and nitride films the median was 0.8 too, but that range was 0.5 to 1.6, and it predicted the changes between one laboratory's films no better than assuming none. In–Zn and In–Ga–Zn oxides read 0.45 to 0.75, and no oxide of Hf or Zr could be checked. Other temperatures are nearly unchecked, and the cold values can be much lower still, as Si₃N₄'s was at 100 K.", "at_300_k_w_per_m_k": 0.955, "along_x_y_and_z_at_300_k_w_per_m_k": [0.962, 0.992, 0.91], "by_temperature_w_per_m_k": {"100 K": 0.439, "150 K": 0.636, "200 K": 0.776, "250 K": 0.879, "300 K": 0.955, "400 K": 1.06, "500 K": 1.12, "600 K": 1.16}}, "dielectric_response": {"method": "Perturbation theory in r²SCAN+rVV10 by our DFT code, on a shifted 2×2×2 mesh, with the ions' part from the harmonic modes at Γ. One soft mode can dominate that part in a cell.", "known_error": "These weren't themselves checked against measurements. In 356 oxide cells both constants were a median 2% above those of a method in VASP, whose static constant erred by about 25% against measured oxides. That one was 1.6 to 1.8 times too high for five of nine films with much La or Zr, and only 0.4 to 0.6 of the four highest measured constants, those of Nb₂O₅, SrTa₂O₆, LaLuO₃ and a bismuth borate.", "electronic_dielectric_constant": 2.67, "static_dielectric_constant": 6.23, "mean_born_charges_e": {"Al": 2.85, "O": -1.76, "Si": 3.27, "Ti": 3.84}}, "run_times": ["r²SCAN+rVV10 relaxation, perturbation theory with a field and Allen–Feldman sums in our DFT code (96 atoms): 437 s on 16 vCPUs (AMD EPYC)."]}